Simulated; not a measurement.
{"formula": "Mg3SiO4F2", "space_group": "Pnma", "property": "dielectric response", "method": {"name": "r²SCAN perturbation theory, at 0 K", "program": "dft", "known_error": "In our tests against measurements, in r²SCAN, electronic permittivities of main-group and closed-shell compounds were typically 4% too high (65 crystals), and static ones under 20 were 4% off (85, mostly measured at room temperature)."}, "notes": ["The indices and the reflectance, at normal incidence, hold well below the gap and above the vibrations, and the polarisability is by Clausius and Mossotti's relation. A single permittivity is a mean over directions, and the single index and the reflectance follow from the mean electronic permittivity. The principal indices are listed lowest first, and the birefringence is their spread.", "Tensors have x along a and y in the plane of a and b, and a Born tensor is that of the atom at its site's listed position, with a row for each direction of the field. An element's sites are numbered in the structure's order.", "The listed frequencies are harmonic, at Γ and transverse, with each degenerate set given once. Stability away from Γ wasn't calculated.", "The remaining notes are on the crystal's structure and ground state.", "The gap in r²SCAN is typically 20 to 30% too narrow, by our tests."], "values": {"static_permittivity": 6.3, "electronic_permittivity": 2.46, "ionic_permittivity": 3.84, "refractive_index": 1.57, "principal_refractive_indices": [1.558, 1.561, 1.582], "birefringence": 0.024, "reflectance_below_the_gap": 0.049, "electronic_polarisability_Å3_per_formula_unit": 8.2, "static_permittivity_tensor": [[6.16, 0, 0], [0, 6.39, 0], [0, 0, 6.36]], "electronic_permittivity_tensor": [[2.43, 0, 0], [0, 2.44, 0], [0, 0, 2.5]], "born_charges_e": [{"site": "Mg1", "mean": 2.08, "tensor": [[2.3, 0, -0.03], [0, 1.83, 0], [0.01, 0, 2.11]]}, {"site": "Mg2", "mean": 2.02, "tensor": [[1.92, 0.07, 0], [0.06, 2.14, -0.12], [0.02, -0.02, 2.01]]}, {"site": "Si", "mean": 2.83, "tensor": [[2.66, 0, 0.03], [0, 2.72, 0], [-0.02, 0, 3.12]]}, {"site": "O1", "mean": -1.71, "tensor": [[-1.33, 0, 0], [0, -1.43, 0], [0.01, 0, -2.37]]}, {"site": "O2", "mean": -1.65, "tensor": [[-2.04, 0, -0.12], [0, -1.33, 0], [-0.05, 0, -1.58]]}, {"site": "O3", "mean": -1.68, "tensor": [[-1.51, -0.25, 0.06], [-0.23, -1.94, 0.13], [0.04, 0.07, -1.61]]}, {"site": "F", "mean": -1.11, "tensor": [[-1.2, 0.05, 0.05], [0.02, -1.09, 0.18], [0.03, 0.17, -1.04]]}], "infrared_active_frequencies_cm-1": [169, 174, 181, 204, 210, 225, 230, 239, 265, 286, 293, 301, 314, 319, 319, 348, 356, 358, 369, 371, 373, 391, 401, 402, 416, 422, 427, 437, 441, 484, 489, 520, 548, 563, 573, 614, 644, 853, 859, 882, 904, 942, 980, 991], "permittivity_that_each_adds": [0.0, 0.04, 0.14, 0.2, 0.02, 0.02, 0.04, 0.01, 0.05, 0.0, 0.01, 0.05, 0.14, 0.03, 0.53, 0.07, 0.0, 0.0, 0.0, 0.63, 0.0, 0.3, 0.07, 0.61, 0.0, 0.0, 0.12, 0.06, 0.01, 0.14, 0.03, 0.04, 0.01, 0.03, 0.0, 0.09, 0.0, 0.0, 0.01, 0.13, 0.11, 0.01, 0.1, 0.0], "other_optical_frequencies_cm-1": [111, 124, 157, 158, 162, 163, 181, 182, 186, 205, 213, 215, 224, 234, 240, 242, 251, 258, 258, 271, 272, 276, 284, 292, 293, 302, 303, 319, 331, 332, 333, 337, 341, 343, 359, 365, 370, 376, 384, 392, 395, 398, 415, 419, 421, 431, 435, 437, 439, 443, 446, 468, 473, 475, 477, 480, 489, 553, 556, 561, 570, 581, 611, 641, 850, 863, 886, 901, 934, 953, 963, 979, 988], "highest_polar_longitudinal_frequency_cm-1": 1057}, "measured": ["Measured: refractive index 1.573 (norbergite, at 589 nm)."], "structure": {"cell": {"a": 10.248, "b": 8.718, "c": 4.707}, "sites": [["Mg", "4c", 0.0933, 0.25, 0.0065], ["Mg", "8d", 0.1328, 0.5698, 0.51], ["Si", "4c", 0.2802, 0.25, 0.5806], ["O", "4c", 0.279, 0.25, 0.2378], ["O", "4c", 0.4261, 0.25, 0.7226], ["O", "8d", 0.2086, 0.103, 0.7325], ["F", "8d", 0.0331, 0.0846, 0.2732]], "relaxed_in": "r²SCAN", "starting_structure": "a measured one from the Crystallography Open Database"}, "ground_state": {"method": "r²SCAN", "program": "dft", "energy_above_hull_meV_per_atom": 0, "magnetic_order": "none"}, "notes_on_the_results": {"notes": ["Of the 3.84 that the ions add to the mean permittivity, 0.63 comes from the vibration at 371 cm⁻¹ (kinetic energy 44% Mg, 32% F and 23% O), 0.61 from that at 402 cm⁻¹ (46% Mg, 25% F and 24% O) and 0.53 from that at 319 cm⁻¹ (48% Mg, 32% O and 14% F). The lowest vibration that adds 0.1 or more is at 181 cm⁻¹ (37% F, 31% O, 16% Si and 16% Mg), and adds 0.14. The polar vibrations' mean frequency, weighted by what each adds and taken over inverse squares, is 340 cm⁻¹.", "The lowest optical vibration's kinetic energy is 40% O, 35% Mg and 20% Si, and the highest one's 55% O and 44% Si.", "The structure's symmetry forbids piezoelectricity."]}, "run_times": {"this_property": ["r²SCAN DFPT Γ-point phonons, permittivity and Born charges with their ground state (40 atoms, 24 k-points, further k-points of its own for the field's response): 2.4 min on 16 vCPUs (AMD EPYC)."]}}